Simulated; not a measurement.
{"formula": "CsAl(SO4)2", "space_group": "P-3m1", "property": "phonon spectrum", "method": {"name": "harmonic phonons by finite displacements in r²SCAN", "program": "Our DFT code for the forces and phonopy 4.13 for the interpolation, with our own scripts for the force constants and sums", "known_error": "In our tests of r²SCAN, 11 of 136 crystals with a measured structure had an imaginary mode, and in 7 crystals whose lowest mode was at 20i to 73i cm⁻¹, VASP's lay within 9 cm⁻¹ of it."}, "notes": ["The force constants are from frozen waves at 4 distinct wavevectors, on a superlattice that is at least 10 Å across.", "The LO–TO splitting is from Born charges and ε∞ found by perturbation theory in our DFT code with r²SCAN.", "The zone's boundary is listed only where a wave doubles the cell.", "The dispersion's lines are in the reciprocal axes of the conventional cell, and run from Γ up to the wave that doubles the primitive cell. A point with * is interpolated, which is least sure for the lowest branches, and can make a real mode imaginary. At ζ = 0 the longitudinal modes have their shift for that direction.", "A negative frequency is an imaginary one.", "The remaining notes are on the crystal's structure and ground state.", "The gap in r²SCAN is typically 20 to 30% too narrow, by our tests."], "caution": "Some of these results are doubtful; see the notes after them.", "structure": {"cell": {"a": 5.01, "c": 8.535}, "sites": [["Cs", "1a", 0, 0, 0], ["Al", "1b", 0, 0, 0.5], ["S", "2d", "1/3", "2/3", 0.3111], ["O", "2d", "1/3", "2/3", 0.1412], ["O", "6i", 0.1731, 0.8269, 0.3687]], "relaxed_in": "r²SCAN", "starting_structure": "a calculated one from the Materials Cloud three-dimensional crystals database, as copied in the data set Massive Atomic Diversity"}, "values": {"has_imaginary_modes": true, "most_imaginary_frequency_cm-1": -135, "most_imaginary_at": "A", "highest_frequency_cm-1": 1308, "optical_frequencies_at_gamma_cm-1": [-135, -93, -93, 71, 71, 73, 124, 184, 184, 187, 187, 257, 352, 352, 419, 419, 458, 458, 477, 573, 594, 629, 629, 664, 664, 1102, 1102, 1115, 1119, 1152, 1152, 1217, 1305], "frequencies_at_zone_boundary_cm-1": {"A": [-135, -95, -95, 48, 48, 54, 55, 55, 72, 124, 185, 185, 186, 186, 258, 352, 352, 420, 420, 457, 457, 520, 591, 594, 629, 629, 665, 665, 1102, 1102, 1118, 1119, 1152, 1152, 1303, 1307], "L": [-109, 52, 55, 61, 74, 75, 143, 156, 165, 173, 208, 220, 239, 247, 264, 350, 365, 398, 416, 435, 441, 469, 568, 584, 626, 651, 664, 676, 1093, 1103, 1108, 1156, 1173, 1214, 1229, 1304], "M": [-109, 26, 41, 62, 77, 86, 143, 161, 164, 174, 208, 223, 237, 247, 266, 350, 364, 399, 416, 435, 443, 465, 569, 584, 627, 655, 664, 672, 1093, 1103, 1108, 1156, 1171, 1216, 1229, 1308]}, "dispersion_cm-1": {"(ζ, 0, 0)": {"ζ = 0": [-135, -93, -93, 0, 0, 0, 71, 73, 78, 124, 184, 186, 187, 187, 257, 352, 416, 419, 458, 458, 471, 477, 573, 594, 629, 629, 664, 665, 1102, 1102, 1115, 1119, 1152, 1217, 1262, 1305], "ζ = 1/4*": [-114, -17, 45, 50, 55, 67, 88, 92, 153, 160, 195, 201, 204, 215, 244, 353, 410, 412, 421, 448, 448, 470, 568, 590, 625, 651, 666, 667, 1101, 1102, 1113, 1141, 1154, 1216, 1247, 1306], "ζ = 1/2": [-109, 26, 41, 62, 77, 86, 143, 161, 164, 174, 208, 223, 237, 247, 266, 350, 364, 399, 416, 435, 443, 465, 569, 584, 627, 655, 664, 672, 1093, 1103, 1108, 1156, 1171, 1216, 1229, 1308]}, "(ζ, ζ, 0)": {"ζ = 0": [-135, -93, -93, 0, 0, 0, 71, 73, 78, 124, 184, 186, 187, 187, 257, 352, 416, 419, 458, 458, 471, 477, 573, 594, 629, 629, 664, 665, 1102, 1102, 1115, 1119, 1152, 1217, 1262, 1305], "ζ = 1/3*": [10, 60, 60, 68, 87, 87, 168, 168, 173, 215, 215, 215, 224, 224, 233, 367, 394, 394, 410, 430, 430, 447, 571, 571, 638, 654, 667, 667, 1098, 1098, 1143, 1143, 1159, 1223, 1223, 1299], "ζ = 1/2": [-109, 26, 41, 62, 77, 86, 143, 161, 164, 174, 208, 223, 237, 247, 266, 350, 364, 399, 416, 435, 443, 465, 569, 584, 627, 655, 664, 672, 1093, 1103, 1108, 1156, 1171, 1216, 1229, 1308]}, "(0, 0, ζ)": {"ζ = 0": [-135, -93, -93, 0, 0, 0, 71, 71, 93, 124, 184, 184, 187, 187, 257, 352, 352, 419, 419, 458, 458, 520, 591, 594, 629, 629, 664, 664, 1102, 1102, 1118, 1119, 1152, 1152, 1305, 1305], "ζ = 1/4*": [-135, -94, -94, 28, 28, 32, 66, 66, 86, 124, 184, 184, 186, 186, 257, 352, 352, 419, 419, 458, 458, 520, 591, 594, 629, 629, 665, 665, 1102, 1102, 1118, 1119, 1152, 1152, 1304, 1306], "ζ = 3/8*": [-135, -94, -94, 40, 40, 46, 60, 60, 78, 124, 185, 185, 186, 186, 258, 352, 352, 419, 419, 457, 457, 520, 591, 594, 629, 629, 665, 665, 1102, 1102, 1118, 1119, 1152, 1152, 1303, 1306], "ζ = 1/2": [-135, -95, -95, 48, 48, 54, 55, 55, 72, 124, 185, 185, 186, 186, 258, 352, 352, 420, 420, 457, 457, 520, 591, 594, 629, 629, 665, 665, 1102, 1102, 1118, 1119, 1152, 1152, 1303, 1307]}}, "density_of_states": {"bin_width_cm-1": 100, "percent_of_modes": [15, 12, 12, 5, 14, 6, 11, 0, 0, 0, 2, 12, 6, 2], "percent_imaginary": 3.8}, "mean_frequency_cm-1": null, "zero_point_energy_meV_per_atom": null, "vibrational_entropy_J_per_K_mol_atoms": null, "isochoric_heat_capacity_J_per_K_mol_atoms": null}, "ground_state": {"method": "r²SCAN", "program": "our DFT code", "energy_above_hull_meV_per_atom": 31, "magnetic_order": "none"}, "notes_on_the_results": {"notes": ["There are imaginary modes at 4 of the 4 wavevectors that were calculated. The lowest calculated mode is 135i cm⁻¹ at A. It has 100% of its kinetic energy on O, and moves the atoms mostly perpendicular to c. O moves furthest. So the crystal would distort at 0 K, unless zero-point motion prevents it. Heat can make such a structure stable, which harmonic phonons can't show.", "The optical frequencies at Γ are without the shift of the longitudinal modes, which takes none above the highest.", "The sums over the modes don't count as values, since they need every mode to be real. With every imaginary mode, which is 3.8% of all, taken as a real one of the same size, the sums over the zone give a mean frequency of 503 cm⁻¹, a zero-point energy of 93.6 meV per atom, and at 298 K an entropy of 20.0 and a heat capacity of 16.1 J/(K·mol of atoms). The lowest gap in the spectrum runs from 265 to 350 cm⁻¹.", "The remaining notes are on the crystal's structure and ground state.", "The crystal lies 31 meV per atom above another structure of this formula, one from OQMD in space group P-3."]}, "run_times": {"this_property": ["Our DFT code, r²SCAN single point, 13 runs (12 atoms, 72 k-points): 10 to 20 s each on 4 vCPUs (AMD EPYC), summing to 3.9 min.", "Our DFT code, r²SCAN single point, 29 runs (24 atoms, 36 k-points): 7 to 13 s each on 16 vCPUs (AMD EPYC), summing to 4.7 min.", "Our DFT code, r²SCAN DFPT permittivity and Born charges with their ground state (12 atoms, 75 k-points, further k-points of its own for the field's response): 9 s on 16 vCPUs (AMD EPYC).", "phonopy, phonon spectrum and thermal properties from given force constants (12 atoms): 3 s on 4 vCPUs (AMD EPYC).", "phonopy, phonon density of states from given force constants (12 atoms): 3 s on 4 vCPUs (AMD EPYC).", "phonopy, phonon dispersion from given force constants (12 atoms): 2 s on 4 vCPUs (AMD EPYC).", "Together these used 94 vCPU-minutes."]}}